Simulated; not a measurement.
{"formula": "NaNiO2", "space_group": "C2/m", "property": "altermagnetism and spin splitting", "method": {"name": "r²SCAN+U (U = 2.4 eV on Ni)", "program": "dft", "known_error": "Its classing of a given order agreed with a second analysis for all 137 antiferromagnets in our tests, so it is as sure as the calculated order and structure."}, "notes": ["The remaining notes are on the crystal's structure and ground state.", "In our tests on oxides, the gap in r²SCAN with a U missed measured ones by 0.5 eV on average, and was about as often too wide as too narrow.", "r²SCAN+U can choose the wrong magnetic order, or give one to a crystal that really has none."], "values": {"is_altermagnet": false, "largest_spin_moment_within_a_sphere_μB": 0.99}, "measured": ["Measured: ordered moment 1 μB (monoclinic Jahn-Teller distorted layered structure, powder, for Ni, neutron diffraction)."], "structure": {"cell": {"a": 5.338, "b": 2.831, "c": 5.572, "beta": 110.92}, "sites": [["Na", "2a", 0, 0, 0], ["Ni", "2d", 0, 0.5, 0.5], ["O", "4i", 0.2136, 0, 0.6975]], "relaxed_in": "r²SCAN+U (U = 2.4 eV on Ni)", "starting_structure": "a measured one from the Crystallography Open Database"}, "ground_state": {"method": "r²SCAN+U", "program": "dft", "energy_above_hull_meV_per_atom": 0, "magnetic_order": "antiferromagnetic"}, "notes_on_the_results": {"notes": ["In the calculated order, spins are parallel out to 2.83 Å, and opposed in all of the Ni–Ni pairs at 3.02 Å. The real crystal's pattern can be another.", "It isn't an altermagnet, since a translation takes one spin's atoms to the other's, which makes the two spins' bands the same at every k-point. None of the orders that were searched is one."]}}